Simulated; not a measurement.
{"pair": "Cd–Cs", "atomic_numbers": [48, 55], "series": ["Short-range repulsion between Cd and another atom", "Short-range repulsion between Cs and another atom"], "about": "The energy of two neutral atoms as they're pushed together, over that of the separate atoms in the same method. It sets how an ion scatters and slows in plasma etching, sputtering and implantation. Each value is that of the lowest electronic state found with the nuclei at rest. A real collision can be too fast to stay in that state, and can eject electrons, and in a solid the neighbours change the last few eV.", "method": "All-electron calculations in PySCF, spin-unrestricted, with scalar relativity (spin-free X2C), Gaussian nuclei, density fitting and no spin–orbit coupling. The basis is Dyall's uncontracted all-electron triple-zeta one, to which we added even-tempered diffuse functions, and d and f functions in its gaps. It has no counterpoise correction. Of the functionals, r²SCAN is the main one, and only ωB97M-V has a term for dispersion.", "search": "At each distance r²SCAN searched the spins and the numbers of filled σ, π, δ and φ orbitals, in the like double-zeta basis, with real orbitals and the symmetry C2v. It moved one electron at a time, tried the neighbouring distances' configurations and orbitals, and tried opposite spins on the two atoms. The other methods ranked up to twelve of its configurations within 2 eV of its lowest, in that basis. Its own lowest few and each of theirs were then run in the triple-zeta basis, where each method gives its lowest. They all start from r²SCAN's orbitals, so they can miss a state that it puts higher or lacks, as where Hartree–Fock would part the two spins further, or slide into another of the same symmetry. No solution's stability was tested, so one may be a saddle point, and too high. For each free atom, up to eight within 2 eV were run in every method. A d-block atom was also run from every high-spin filling of its s and d orbitals, and of their hybrids. Under about 100 eV, Hartree–Fock then made a like search of its own for the pair, and gives the lower of its two results. MP2 and CCSD(T) weren't run on that search's states.", "correlated_methods": "CCSD(T) is unrestricted MP2 in the triple-zeta basis, plus the difference between CCSD(T) and MP2 in the double-zeta one, without its highest empty orbitals. For the pair it's the lowest over the configurations that are lowest in r²SCAN, ωB97M-V or MP2. A run with an amplitude over 0.6 has broken down, and isn't counted, for the pair or for an atom. CCSD(T) also needs the same Hartree–Fock determinant in both bases. So under 100 eV it isn't given where a jump in the difference between their MP2 correlation energies suggests otherwise, as at about 0.2% of points. MP2 and CCSD(T) correlate the outer 21 of the 103 electrons, and are given only at distances where a gap still lies between those and the rest. In MP2 tests of four heavy pairs that freeze shallow shells, that raised the repulsion by up to 4% at 20 to 110 eV, and by up to 16% at a few eV.", "formulas": "ZBL, Kr–C and Molière aren't calculations of this pair. They're the general screened Coulomb formulas that simulators of sputtering and implantation use, with the last two on Firsov's screening length, as in SDTrimSP's manual (Mutzke et al., report IPP 2019-02).", "numerical_checks": "A sample of 89 pairs was searched again, about twice as widely. Atoms with open d shells are the hardest to search, and there is one such atom in 39 of those pairs, and two in 14. Of the sample's 1845 distances, the second search was over 0.05 eV lower at 5 (at worst by 0.08 eV, for Mg–La at 2.2 Å, or 4% of its energy of 2.11 eV), and the first at 4 (at worst by 0.12 eV, for Br–Zr at 2 Å, or 7.1% of its energy of -1.67 eV). At 24 test geometries of 12 pairs, a much finer grid, exact integrals on the same density, and dropping fewer nearly dependent functions each moved r²SCAN's repulsion by at most 0.004 eV, and at most 0.7%.", "lab_check": "This sort of pair hasn't been checked against measurements, which we have only for pairs of noble gases. Pairs of noble gases missed our check against 26 curves of 14 pairs, which were fitted to the scattering of fast beams between 1954 and 1974, and mostly come from one review (Leonas, Sov. Phys. Usp. 15, 266 (1973)). At the middles of those curves, from 0.4 to 78 eV, r²SCAN's closest approach is off by a mean 5.4% (the mark was 5%, the signed mean is +3.7% and the worst 13%), CCSD(T)'s by 5.4% and the ZBL formula's by 9.7%. In its changes between pairs, of a mean 0.61 Å, r²SCAN is off by 21% (the mark was a third), with the right sign in 219 of the 222 over 0.1 Å.", "free_atoms_in_r²SCAN": {"Cd": {"spin": 0, "highest_filled_level_eV": -5.84}, "Cs": {"spin": 1, "highest_filled_level_eV": -2.32}}, "energies_eV": [{"distance_Å": 0.35, "r²SCAN": 9552.0, "LDA": 9526.1, "PBE0": 9546.4, "ωB97M-V": 9552.1, "Hartree–Fock": 9566.8, "ZBL": 10011.7, "Kr–C": 9196.5, "Molière": 10424.0}, {"distance_Å": 0.4, "r²SCAN": 6671.8, "LDA": 6650.7, "PBE0": 6668.6, "ωB97M-V": 6673.2, "Hartree–Fock": 6688.3, "ZBL": 6898.1, "Kr–C": 6289.3, "Molière": 7455.9}, {"distance_Å": 0.45, "r²SCAN": 4828.0, "LDA": 4808.2, "PBE0": 4825.7, "ωB97M-V": 4829.9, "Hartree–Fock": 4848.9, "MP2": 4842.8, "CCSD(T)": 4844.2, "ZBL": 4887.3, "Kr–C": 4416.9, "Molière": 5446.7}, {"distance_Å": 0.5, "r²SCAN": 3570.6, "LDA": 3552.7, "PBE0": 3568.9, "ωB97M-V": 3572.8, "Hartree–Fock": 3592.3, "MP2": 3584.8, "CCSD(T)": 3586.6, "ZBL": 3541.7, "Kr–C": 3171.0, "Molière": 4041.2}, {"distance_Å": 0.6, "r²SCAN": 2010.5, "LDA": 1996.8, "PBE0": 2010.3, "ωB97M-V": 2013.9, "Hartree–Fock": 2032.2, "MP2": 2023.1, "CCSD(T)": 2025.2, "ZBL": 1960.4, "Kr–C": 1722.3, "Molière": 2299.1}, {"distance_Å": 0.7, "r²SCAN": 1180.1, "LDA": 1169.3, "PBE0": 1180.1, "ωB97M-V": 1182.8, "Hartree–Fock": 1197.0, "MP2": 1188.3, "CCSD(T)": 1190.9, "ZBL": 1143.8, "Kr–C": 986.6, "Molière": 1348.7}, {"distance_Å": 0.8, "r²SCAN": 742.1, "LDA": 733.4, "PBE0": 742.3, "ωB97M-V": 744.7, "Hartree–Fock": 757.8, "MP2": 749.7, "CCSD(T)": 751.3, "ZBL": 694.1, "Kr–C": 587.2, "Molière": 808.3}, {"distance_Å": 0.9, "r²SCAN": 472.1, "LDA": 465.2, "PBE0": 471.9, "ωB97M-V": 473.8, "Hartree–Fock": 484.1, "MP2": 477.3, "CCSD(T)": 478.8, "ZBL": 434.5, "Kr–C": 359.3, "Molière": 492.3}, {"distance_Å": 1.0, "r²SCAN": 299.7, "LDA": 294.7, "PBE0": 299.7, "ωB97M-V": 301.1, "Hartree–Fock": 308.4, "MP2": 303.5, "CCSD(T)": 304.4, "ZBL": 279.1, "Kr–C": 224.5, "Molière": 303.6}, {"distance_Å": 1.1, "r²SCAN": 192.8, "LDA": 189.1, "PBE0": 192.9, "ωB97M-V": 193.8, "Hartree–Fock": 199.0, "MP2": 195.2, "CCSD(T)": 195.9, "ZBL": 183.5, "Kr–C": 142.4, "Molière": 189.1}, {"distance_Å": 1.2, "r²SCAN": 126.8, "LDA": 124.0, "PBE0": 126.9, "ωB97M-V": 127.5, "Hartree–Fock": 131.4, "MP2": 128.3, "CCSD(T)": 128.9, "ZBL": 123.1, "Kr–C": 91.38, "Molière": 118.8}, {"distance_Å": 1.3, "r²SCAN": 85.34, "LDA": 83.1, "PBE0": 85.5, "ωB97M-V": 85.94, "Hartree–Fock": 89.1, "MP2": 86.27, "CCSD(T)": 86.8, "ZBL": 84.09, "Kr–C": 59.19, "Molière": 75.12}, {"distance_Å": 1.4, "r²SCAN": 58.62, "LDA": 56.78, "PBE0": 58.8, "ωB97M-V": 59.12, "Hartree–Fock": 61.84, "MP2": 59.23, "CCSD(T)": 59.73, "ZBL": 58.43, "Kr–C": 38.62, "Molière": 47.8}, {"distance_Å": 1.5, "r²SCAN": 40.93, "LDA": 39.36, "PBE0": 41.12, "ωB97M-V": 41.36, "Hartree–Fock": 43.78, "MP2": 41.36, "CCSD(T)": 41.83, "ZBL": 41.23, "Kr–C": 25.35, "Molière": 30.57}, {"distance_Å": 1.6, "r²SCAN": 28.95, "LDA": 27.61, "PBE0": 29.16, "ωB97M-V": 29.34, "Hartree–Fock": 31.55, "MP2": 29.31, "CCSD(T)": 29.74, "ZBL": 29.5, "Kr–C": 16.73, "Molière": 19.64}, {"distance_Å": 1.8, "r²SCAN": 14.99, "LDA": 14.01, "PBE0": 15.22, "ωB97M-V": 15.32, "Hartree–Fock": 17.17, "MP2": 15.33, "CCSD(T)": 15.65, "ZBL": 15.65, "Kr–C": 7.371, "Molière": 8.195}, {"distance_Å": 2.0, "r²SCAN": 8.114, "LDA": 7.397, "PBE0": 8.351, "ωB97M-V": 8.401, "Hartree–Fock": 9.93, "MP2": 8.493, "CCSD(T)": 8.706, "ZBL": 8.631, "Kr–C": 3.291, "Molière": 3.463}, {"distance_Å": 2.2, "r²SCAN": 4.562, "LDA": 4.05, "PBE0": 4.792, "ωB97M-V": 4.81, "Hartree–Fock": 6.068, "MP2": 4.954, "CCSD(T)": 5.094, "ZBL": 4.904, "Kr–C": 1.484, "Molière": 1.478}, {"distance_Å": 2.4, "r²SCAN": 2.631, "LDA": 2.277, "PBE0": 2.845, "ωB97M-V": 2.839, "Hartree–Fock": 3.874, "MP2": 3.007, "CCSD(T)": 3.105, "ZBL": 2.85, "Kr–C": 0.675, "Molière": 0.636}, {"distance_Å": 2.6, "r²SCAN": 1.546, "LDA": 1.312, "PBE0": 1.738, "ωB97M-V": 1.711, "Hartree–Fock": 2.562, "MP2": 1.866, "CCSD(T)": 1.965, "ZBL": 1.684, "Kr–C": 0.309, "Molière": 0.276}, {"distance_Å": 2.8, "r²SCAN": 0.934, "LDA": 0.702, "PBE0": 1.107, "ωB97M-V": 1.065, "Hartree–Fock": 1.728, "MP2": 1.099, "CCSD(T)": 1.195, "ZBL": 1.008, "Kr–C": 0.143, "Molière": 0.12}, {"distance_Å": 3.0, "r²SCAN": 0.572, "LDA": 0.282, "PBE0": 0.63, "ωB97M-V": 0.655, "Hartree–Fock": 1.133, "MP2": 0.624, "CCSD(T)": 0.697, "ZBL": 0.609, "Kr–C": 0.066, "Molière": 0.053}, {"distance_Å": 3.25, "r²SCAN": 0.209, "LDA": -0.012, "PBE0": 0.258, "ωB97M-V": 0.283, "Hartree–Fock": 0.664, "MP2": 0.281, "CCSD(T)": 0.327, "ZBL": 0.328, "Kr–C": 0.025, "Molière": 0.019}, {"distance_Å": 3.5, "r²SCAN": 0.014, "LDA": -0.153, "PBE0": 0.058, "ωB97M-V": 0.084, "Hartree–Fock": 0.386, "MP2": 0.103, "CCSD(T)": 0.128, "ZBL": 0.178, "Kr–C": 0.01, "Molière": 0.007}, {"distance_Å": 3.75, "r²SCAN": -0.081, "LDA": -0.208, "PBE0": -0.041, "ωB97M-V": -0.012, "Hartree–Fock": 0.225, "MP2": 0.016, "CCSD(T)": 0.027, "ZBL": 0.097, "Kr–C": 0.004, "Molière": 0.002}], "closest_approach": {"about": "The turning point of a head-on collision with that energy in the centre-of-mass frame, by interpolating each method's energies.", "values": [{"energy_eV": 1, "distance_Å": {"r²SCAN": 2.773, "LDA": 2.692, "PBE0": 2.84, "ωB97M-V": 2.827, "Hartree–Fock": 3.059, "MP2": 2.834, "CCSD(T)": 2.868, "ZBL": 2.803, "Kr–C": 2.3, "Molière": 2.292}, "formulas'_errors_in_%_of_r²SCAN's_distance": {"ZBL": 1.1, "Kr–C": -17.0, "Molière": -17.3}, "of_the_methods_but_Hartree–Fock": {"spread_in_%_of_r²SCAN's_distance": 6.3, "against_ZBL": "they disagree on the sign"}}, {"energy_eV": 3, "distance_Å": {"r²SCAN": 2.352, "LDA": 2.303, "PBE0": 2.379, "ωB97M-V": 2.379, "Hartree–Fock": 2.522, "MP2": 2.401, "CCSD(T)": 2.415, "ZBL": 2.381, "Kr–C": 2.023, "Molière": 2.034}, "formulas'_errors_in_%_of_r²SCAN's_distance": {"ZBL": 1.2, "Kr–C": -14.0, "Molière": -13.5}, "of_the_methods_but_Hartree–Fock": {"spread_in_%_of_r²SCAN's_distance": 4.7, "against_ZBL": "they disagree on the sign"}}, {"energy_eV": 10, "distance_Å": {"r²SCAN": 1.93, "LDA": 1.904, "PBE0": 1.938, "ωB97M-V": 1.94, "Hartree–Fock": 1.997, "MP2": 1.943, "CCSD(T)": 1.951, "ZBL": 1.949, "Kr–C": 1.725, "Molière": 1.754}, "formulas'_errors_in_%_of_r²SCAN's_distance": {"ZBL": 1.0, "Kr–C": -10.6, "Molière": -9.1}, "of_the_methods_but_Hartree–Fock": {"spread_in_%_of_r²SCAN's_distance": 2.4, "against_ZBL": "they disagree on the sign"}}, {"energy_eV": 30, "distance_Å": {"r²SCAN": 1.59, "LDA": 1.576, "PBE0": 1.592, "ωB97M-V": 1.593, "Hartree–Fock": 1.616, "MP2": 1.593, "CCSD(T)": 1.597, "ZBL": 1.595, "Kr–C": 1.46, "Molière": 1.504}, "formulas'_errors_in_%_of_r²SCAN's_distance": {"ZBL": 0.3, "Kr–C": -8.2, "Molière": -5.4}, "of_the_methods_but_Hartree–Fock": {"spread_in_%_of_r²SCAN's_distance": 1.3, "against_ZBL": "they disagree on the sign"}}, {"energy_eV": 100, "distance_Å": {"r²SCAN": 1.259, "LDA": 1.253, "PBE0": 1.26, "ωB97M-V": 1.261, "Hartree–Fock": 1.27, "MP2": 1.262, "CCSD(T)": 1.264, "ZBL": 1.254, "Kr–C": 1.179, "Molière": 1.237}, "formulas'_errors_in_%_of_r²SCAN's_distance": {"ZBL": -0.4, "Kr–C": -6.3, "Molière": -1.7}, "of_the_methods_but_Hartree–Fock": {"spread_in_%_of_r²SCAN's_distance": 0.8, "against_ZBL": "they disagree on the sign"}}, {"energy_eV": 300, "distance_Å": {"r²SCAN": 1.0, "LDA": 0.996, "PBE0": 1.0, "ωB97M-V": 1.001, "Hartree–Fock": 1.006, "MP2": 1.003, "CCSD(T)": 1.003, "ZBL": 0.983, "Kr–C": 0.938, "Molière": 1.002}, "formulas'_errors_in_%_of_r²SCAN's_distance": {"ZBL": -1.6, "Kr–C": -6.2, "Molière": 0.3}, "of_the_methods_but_Hartree–Fock": {"spread_in_%_of_r²SCAN's_distance": 0.7, "against_ZBL": "all stop the atoms farther apart"}}, {"energy_eV": 1000, "distance_Å": {"r²SCAN": 0.735, "LDA": 0.732, "PBE0": 0.735, "ωB97M-V": 0.735, "Hartree–Fock": 0.738, "MP2": 0.736, "CCSD(T)": 0.737, "ZBL": 0.726, "Kr–C": 0.697, "Molière": 0.758}, "formulas'_errors_in_%_of_r²SCAN's_distance": {"ZBL": -1.1, "Kr–C": -5.1, "Molière": 3.2}, "of_the_methods_but_Hartree–Fock": {"spread_in_%_of_r²SCAN's_distance": 0.6, "against_ZBL": "all stop the atoms farther apart"}}, {"energy_eV": 3000, "distance_Å": {"r²SCAN": 0.529, "LDA": 0.529, "PBE0": 0.529, "ωB97M-V": 0.53, "Hartree–Fock": 0.531, "MP2": 0.53, "CCSD(T)": 0.53, "ZBL": 0.527, "Kr–C": 0.509, "Molière": 0.552}, "formulas'_errors_in_%_of_r²SCAN's_distance": {"ZBL": -0.5, "Kr–C": -3.9, "Molière": 4.3}, "of_the_methods_but_Hartree–Fock": {"spread_in_%_of_r²SCAN's_distance": 0.4, "against_ZBL": "all stop the atoms farther apart"}}]}, "momentum_transfer_cross_section": {"about": "The classical scattering integral of 1 − cos θ over the impact area, at that energy in the centre-of-mass frame, by our own quadrature. A calculated curve counts only where it's positive, so the pair's attraction is left out. The nuclear stopping is the energy that the moving atom loses to one at rest, integrated over the impact area, and so is that area times half its loss in a head-on collision. It's for the elements' mean masses, and leaves out electronic stopping.", "values": [{"energy_eV": 100, "area_Å²": {"r²SCAN": 5.71, "LDA": 5.65, "PBE0": 5.71, "ωB97M-V": 5.72, "Hartree–Fock": 5.81, "MP2": 5.73, "CCSD(T)": 5.74, "ZBL": 5.69, "Kr–C": 4.97, "Molière": 5.4}, "formulas'_errors_in_%_of_r²SCAN's_area": {"ZBL": -0.3, "Kr–C": -13.0, "Molière": -5.4}, "nuclear_stopping": {"Cd on Cs": {"energy_in_the_laboratory_eV": 185, "eV_Å²": {"r²SCAN": 523.0, "ZBL": 522.0}}, "Cs on Cd": {"energy_in_the_laboratory_eV": 218, "eV_Å²": {"r²SCAN": 619.0, "ZBL": 617.0}}}}, {"energy_eV": 300, "area_Å²": {"r²SCAN": 3.65, "LDA": 3.62, "PBE0": 3.65, "ωB97M-V": 3.66, "Hartree–Fock": 3.69, "MP2": 3.67, "CCSD(T)": 3.67, "ZBL": 3.57, "Kr–C": 3.23, "Molière": 3.64}, "formulas'_errors_in_%_of_r²SCAN's_area": {"ZBL": -2.2, "Kr–C": -11.5, "Molière": -0.4}, "nuclear_stopping": {"Cd on Cs": {"energy_in_the_laboratory_eV": 554, "eV_Å²": {"r²SCAN": 1000.0, "ZBL": 981.0}}, "Cs on Cd": {"energy_in_the_laboratory_eV": 655, "eV_Å²": {"r²SCAN": 1190.0, "ZBL": 1160.0}}}}, {"energy_eV": 1000, "area_Å²": {"r²SCAN": 2.08, "LDA": 2.07, "PBE0": 2.08, "ωB97M-V": 2.09, "Hartree–Fock": 2.11, "MP2": 2.1, "CCSD(T)": 2.1, "ZBL": 2.01, "Kr–C": 1.85, "Molière": 2.16}, "formulas'_errors_in_%_of_r²SCAN's_area": {"ZBL": -3.6, "Kr–C": -11.2, "Molière": 3.8}, "nuclear_stopping": {"Cd on Cs": {"energy_in_the_laboratory_eV": 1846, "eV_Å²": {"r²SCAN": 1910.0, "ZBL": 1840.0}}, "Cs on Cd": {"energy_in_the_laboratory_eV": 2182, "eV_Å²": {"r²SCAN": 2260.0, "ZBL": 2180.0}}}}, {"energy_eV": 3000, "area_Å²": {"r²SCAN": 1.12, "LDA": 1.11, "PBE0": 1.12, "ωB97M-V": 1.12, "Hartree–Fock": 1.13, "MP2": 1.12, "CCSD(T)": 1.12, "ZBL": 1.1, "Kr–C": 1.02, "Molière": 1.21}, "formulas'_errors_in_%_of_r²SCAN's_area": {"ZBL": -1.7, "Kr–C": -8.7, "Molière": 8.4}, "nuclear_stopping": {"Cd on Cs": {"energy_in_the_laboratory_eV": 5537, "eV_Å²": {"r²SCAN": 3070.0, "ZBL": 3020.0}}, "Cs on Cd": {"energy_in_the_laboratory_eV": 6547, "eV_Å²": {"r²SCAN": 3630.0, "ZBL": 3570.0}}}}]}, "electronic_states": {"about": "In r²SCAN. The screening is the energy as a share of the bare nuclei's repulsion. The spin is the excess of electrons with one spin over those with the other, or 2S. Where S² is well over S(S + 1), the determinant mixes several spin states, and its spin needn't be the true ground state's. Other methods' spins are given where their lowest configuration's differs. A dipole is positive if the second atom's end is. The next configuration's energy is over the lowest's, and is given only where one that was run lies within 1 eV. It has to differ in its numbers of σ, π, δ or φ electrons, or of doubly filled orbitals.", "values": [{"distance_Å": 0.35, "screening": 0.0879, "electrons": "38 σ, 41 π, 20 δ, 4 φ", "spin": 1, "S²": 0.75, "highest_filled_level_eV": -1.7, "dipole_D": 3.74, "next_configuration_eV": 0.6, "starts_tried": 7}, {"distance_Å": 0.4, "screening": 0.0702, "electrons": "38 σ, 41 π, 20 δ, 4 φ", "spin": 1, "S²": 0.76, "highest_filled_level_eV": -1.96, "dipole_D": 3.95, "starts_tried": 8}, {"distance_Å": 0.45, "screening": 0.0572, "electrons": "38 σ, 41 π, 20 δ, 4 φ", "spin": 1, "S²": 0.75, "highest_filled_level_eV": -3.73, "dipole_D": 2.32, "starts_tried": 12}, {"distance_Å": 0.5, "screening": 0.047, "electrons": "37 σ, 42 π, 20 δ, 4 φ", "S²": 3.76, "highest_filled_level_eV": -5.2, "dipole_D": -0.43, "spin_in_other_methods": {"LDA": 1, "PBE0": 1, "ωB97M-V": 1, "MP2": 1, "CCSD(T)": 1}, "next_configuration_eV": 0.13, "starts_tried": 17}, {"distance_Å": 0.6, "screening": 0.0317, "electrons": "39 σ, 42 π, 20 δ, 2 φ", "S²": 4.76, "highest_filled_level_eV": -4.5, "dipole_D": -0.08, "next_configuration_eV": 0.27, "starts_tried": 30}, {"distance_Å": 0.7, "screening": 0.0217, "electrons": "39 σ, 46 π, 18 δ", "spin": 5, "S²": 8.75, "highest_filled_level_eV": -4.47, "dipole_D": 0.99, "spin_in_other_methods": {"LDA": 1, "MP2": 1}, "next_configuration_eV": 0.14, "starts_tried": 28}, {"distance_Å": 0.8, "screening": 0.0156, "electrons": "41 σ, 45 π, 17 δ", "S²": 3.77, "highest_filled_level_eV": -3.03, "dipole_D": -2.67, "next_configuration_eV": 0.31, "starts_tried": 25}, {"distance_Å": 0.9, "screening": 0.0112, "electrons": "43 σ, 44 π, 16 δ", "spin": 1, "S²": 0.76, "highest_filled_level_eV": -2.26, "dipole_D": 1.78, "next_configuration_eV": 0.31, "starts_tried": 21}, {"distance_Å": 1.0, "screening": 0.00788, "electrons": "42 σ, 45 π, 16 δ", "spin": 1, "S²": 0.77, "highest_filled_level_eV": -2.16, "dipole_D": 2.76, "next_configuration_eV": 0.45, "starts_tried": 15}, {"distance_Å": 1.1, "screening": 0.00558, "electrons": "42 σ, 45 π, 16 δ", "spin": 1, "S²": 0.77, "highest_filled_level_eV": -2.34, "dipole_D": 4.23, "next_configuration_eV": 0.81, "starts_tried": 14}, {"distance_Å": 1.2, "screening": 0.004, "electrons": "42 σ, 45 π, 16 δ", "spin": 1, "S²": 0.76, "highest_filled_level_eV": -2.47, "dipole_D": 5.16, "starts_tried": 14}, {"distance_Å": 1.3, "screening": 0.00292, "electrons": "42 σ, 45 π, 16 δ", "spin": 1, "S²": 0.76, "highest_filled_level_eV": -2.53, "dipole_D": 5.8, "next_configuration_eV": 0.96, "starts_tried": 14}, {"distance_Å": 1.4, "screening": 0.00216, "electrons": "42 σ, 45 π, 16 δ", "spin": 1, "S²": 0.76, "highest_filled_level_eV": -2.55, "dipole_D": 6.27, "next_configuration_eV": 0.88, "starts_tried": 14}, {"distance_Å": 1.5, "screening": 0.00161, "electrons": "42 σ, 45 π, 16 δ", "spin": 1, "S²": 0.76, "highest_filled_level_eV": -2.53, "dipole_D": 6.63, "next_configuration_eV": 0.85, "starts_tried": 14}, {"distance_Å": 1.6, "screening": 0.00122, "electrons": "42 σ, 45 π, 16 δ", "spin": 1, "S²": 0.76, "highest_filled_level_eV": -2.49, "dipole_D": 6.9, "next_configuration_eV": 0.88, "starts_tried": 14}, {"distance_Å": 1.8, "screening": 0.00071, "electrons": "42 σ, 45 π, 16 δ", "spin": 1, "S²": 0.76, "highest_filled_level_eV": -2.37, "dipole_D": 7.24, "next_configuration_eV": 0.85, "starts_tried": 14}, {"distance_Å": 2.0, "screening": 0.000427, "electrons": "42 σ, 45 π, 16 δ", "spin": 1, "S²": 0.76, "highest_filled_level_eV": -2.22, "dipole_D": 7.4, "next_configuration_eV": 0.69, "starts_tried": 14}, {"distance_Å": 2.2, "screening": 0.000264, "electrons": "42 σ, 45 π, 16 δ", "spin": 1, "S²": 0.76, "highest_filled_level_eV": -2.07, "dipole_D": 7.51, "next_configuration_eV": 0.55, "starts_tried": 14}, {"distance_Å": 2.4, "screening": 0.000166, "electrons": "42 σ, 45 π, 16 δ", "spin": 1, "S²": 0.76, "highest_filled_level_eV": -1.93, "dipole_D": 7.64, "next_configuration_eV": 0.41, "starts_tried": 14}, {"distance_Å": 2.6, "screening": 0.000106, "electrons": "42 σ, 45 π, 16 δ", "spin": 1, "S²": 0.76, "highest_filled_level_eV": -1.81, "dipole_D": 7.86, "next_configuration_eV": 0.27, "starts_tried": 12}, {"distance_Å": 2.8, "screening": 6.88e-05, "electrons": "42 σ, 45 π, 16 δ", "spin": 1, "S²": 0.76, "highest_filled_level_eV": -1.72, "dipole_D": 8.15, "next_configuration_eV": 0.12, "starts_tried": 12}, {"screening": 4.51e-05, "electrons": "43 σ, 44 π, 16 δ", "spin": 1, "S²": 0.75, "highest_filled_level_eV": -2.2, "dipole_D": -0.38, "next_configuration_eV": 0.03, "starts_tried": 10}, {"distance_Å": 3.25, "screening": 1.78e-05, "electrons": "43 σ, 44 π, 16 δ", "spin": 1, "S²": 0.75, "highest_filled_level_eV": -2.22, "dipole_D": 0.36, "next_configuration_eV": 0.22, "starts_tried": 10}, {"distance_Å": 3.5, "screening": 1.32e-06, "electrons": "43 σ, 44 π, 16 δ", "spin": 1, "S²": 0.75, "highest_filled_level_eV": -2.25, "dipole_D": 0.97, "next_configuration_eV": 0.4, "starts_tried": 8}, {"distance_Å": 3.75, "screening": -7.95e-06, "electrons": "43 σ, 44 π, 16 δ", "spin": 1, "S²": 0.75, "highest_filled_level_eV": -2.29, "dipole_D": 1.41, "next_configuration_eV": 0.55, "starts_tried": 8}]}, "convergence_with_the_basis": [{"distance_Å": 0.5, "r²SCAN_eV": {"double_zeta": 3621.5, "triple_zeta": 3570.6, "quadruple_zeta": 3543.6}, "triple_over_quadruple_in_%": 0.8}, {"distance_Å": 1.0, "r²SCAN_eV": {"double_zeta": 306.0, "triple_zeta": 299.7, "quadruple_zeta": 298.6}, "triple_over_quadruple_in_%": 0.4}, {"distance_Å": 1.6, "r²SCAN_eV": {"double_zeta": 29.44, "triple_zeta": 28.95, "quadruple_zeta": 28.77}, "triple_over_quadruple_in_%": 0.6}, {"distance_Å": 2.4, "r²SCAN_eV": {"double_zeta": 2.691, "triple_zeta": 2.631, "quadruple_zeta": 2.608}, "triple_over_quadruple_in_%": 0.9}], "against_VASP": {"about": "How close VASP's PAW files can come. These are other runs than those above: r²SCAN without spin and with Fermi smearing of 0.3 eV, for the pair and its atoms, so that both codes treat spin and occupations alike. The values are free energies. VASP had its PBE-made files, a cubic box of 11 Å and the stated cutoff. Its error is against PySCF with all electrons, and includes those of its frozen cores, its overlapping spheres, its cutoff and its box, and that of PySCF's basis. The box's reached 3.5% in tests with Cs, at 3 eV. VASP's error is given as a percentage only where the all-electron repulsion is over 3 eV. A null is a run that didn't converge or finish, as VASP's may not where its spheres overlap far.", "values": [{"distance_Å": 1.1, "all_electrons_eV": 192.7, "VASP_eV": {"Cd and Cs_sv at 400 eV": 194.4, "Cd_sv_GW and Cs_sv_GW at 900 eV": 227.8}, "error_in_%": {"Cd and Cs_sv at 400 eV": 0.9, "Cd_sv_GW and Cs_sv_GW at 900 eV": 18.2}}, {"distance_Å": 1.2, "all_electrons_eV": 126.7, "VASP_eV": {"Cd and Cs_sv at 400 eV": 136.9, "Cd_sv_GW and Cs_sv_GW at 900 eV": 162.4}, "error_in_%": {"Cd and Cs_sv at 400 eV": 8.1, "Cd_sv_GW and Cs_sv_GW at 900 eV": 28.3}}, {"distance_Å": 1.3, "all_electrons_eV": 85.2, "VASP_eV": {"Cd and Cs_sv at 400 eV": 95.96, "Cd_sv_GW and Cs_sv_GW at 900 eV": 114.1}, "error_in_%": {"Cd and Cs_sv at 400 eV": 12.6, "Cd_sv_GW and Cs_sv_GW at 900 eV": 33.9}}, {"distance_Å": 1.4, "all_electrons_eV": 58.48, "VASP_eV": {"Cd and Cs_sv at 400 eV": 67.05, "Cd_sv_GW and Cs_sv_GW at 900 eV": 77.78}, "error_in_%": {"Cd and Cs_sv at 400 eV": 14.7, "Cd_sv_GW and Cs_sv_GW at 900 eV": 33.0}}, {"distance_Å": 1.5, "all_electrons_eV": 40.77, "VASP_eV": {"Cd and Cs_sv at 400 eV": 46.85, "Cd_sv_GW and Cs_sv_GW at 900 eV": 51.74}, "error_in_%": {"Cd and Cs_sv at 400 eV": 14.9, "Cd_sv_GW and Cs_sv_GW at 900 eV": 26.9}}, {"distance_Å": 1.6, "all_electrons_eV": 28.79, "VASP_eV": {"Cd and Cs_sv at 400 eV": 32.86, "Cd_sv_GW and Cs_sv_GW at 900 eV": 34.18}, "error_in_%": {"Cd and Cs_sv at 400 eV": 14.1, "Cd_sv_GW and Cs_sv_GW at 900 eV": 18.7}}, {"distance_Å": 1.8, "all_electrons_eV": 14.82, "VASP_eV": {"Cd and Cs_sv at 400 eV": 16.55, "Cd_sv_GW and Cs_sv_GW at 900 eV": 15.89}, "error_in_%": {"Cd and Cs_sv at 400 eV": 11.7, "Cd_sv_GW and Cs_sv_GW at 900 eV": 7.2}}, {"distance_Å": 2.0, "all_electrons_eV": 7.926, "VASP_eV": {"Cd and Cs_sv at 400 eV": 8.682, "Cd_sv_GW and Cs_sv_GW at 900 eV": 8.261}, "error_in_%": {"Cd and Cs_sv at 400 eV": 9.5, "Cd_sv_GW and Cs_sv_GW at 900 eV": 4.2}}, {"distance_Å": 2.2, "all_electrons_eV": 4.358, "VASP_eV": {"Cd and Cs_sv at 400 eV": 4.724, "Cd_sv_GW and Cs_sv_GW at 900 eV": 4.511}, "error_in_%": {"Cd and Cs_sv at 400 eV": 8.4, "Cd_sv_GW and Cs_sv_GW at 900 eV": 3.5}}, {"distance_Å": 2.4, "all_electrons_eV": 2.405, "VASP_eV": {"Cd and Cs_sv at 400 eV": 2.615, "Cd_sv_GW and Cs_sv_GW at 900 eV": 2.514}}]}, "run_times": ["a free atom's levels in PySCF, in r²SCAN and then Hartree–Fock, to choose its frozen core, 2 runs (1 atoms): 3 to 6 s each on 16 vCPUs (AMD EPYC).", "all-electron runs of a free atom in PySCF: a search of its configurations in r²SCAN, and then LDA, PBE0, ωB97M-V, Hartree–Fock, MP2 and CCSD(T), 2 runs (1 atoms): 19 to 43 s each on 16 vCPUs (AMD EPYC, Intel Xeon).", "all-electron runs of the pair at each distance in PySCF: a search of its configurations in r²SCAN, and then LDA, PBE0, ωB97M-V, Hartree–Fock, MP2 and CCSD(T) (2 atoms): 9,517 s on 32 vCPUs (Intel Xeon).", "a search of the pair's configurations, in all-electron Hartree–Fock in PySCF (2 atoms): 3,114 s on 32 vCPUs (Intel Xeon).", "all-electron r²SCAN single points without spin in PySCF, of the pair and its atoms (2 atoms): 169 s on 16 vCPUs (AMD EPYC)."]}